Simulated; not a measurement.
{"formula": "Sr2RhAs", "space_group": "P2_1/m", "property": "Bader charges", "method": {"name": "r²SCAN+rVV10, with Bader's analysis of the density", "program": "our DFT code", "known_error": "In our tests on over 100 crystals, our DFT code's and VASP's mean charges of an element differed by 0.01 e in the median, and by about 0.3 e at most, in perchlorates, where our DFT code's match a calculation with all the electrons."}, "notes": ["A Bader charge is not an oxidation state: in a salt it's usually smaller, and in an alloy it also counts how the atoms share the space.", "Our own script averages the atoms' charges, and gives any maximum of the density on a bond between two like atoms of a non-metal or metalloid to those atoms.", "Electrons between the atoms, as in an electride, count as an atom's unless the density has a maximum there."], "caution": "The crystal's structure or ground state is in some doubt; see the notes after the results.", "structure": {"cell": {"a": 5.541, "b": 4.618, "c": 8.562, "beta": 100.78}, "sites": [["Sr", "2e", 0.2136, 0.25, 0.4339], ["Sr", "2e", 0.7249, 0.25, 0.9203], ["Rh", "2e", 0.1867, 0.25, 0.7705], ["As", "2e", 0.6786, 0.25, 0.2702]], "relaxed_in": "r²SCAN+rVV10", "starting_structure": "a calculated one from the Alexandria database"}, "values": {"mean_charges_e": {"Sr": 1.3, "Rh": -1.26, "As": -1.34}, "mean_basin_volumes_Å3": {"Sr": 21.1, "Rh": 32.3, "As": 33.1}}, "ground_state": {"method": "r²SCAN+rVV10", "program": "our DFT code", "energy_above_hull_meV_per_atom": 132, "magnetic_order": "none"}, "notes_on_the_results": {"notes": ["The remaining notes are on the crystal's structure and ground state.", "The ground state's bands, in r²SCAN+rVV10, touch or overlap only slightly, and that functional can close a real gap."]}, "run_times": {"this_property": ["Our DFT code, r²SCAN+rVV10 single point with Bader charges (8 atoms, 432 k-points): 23 s on 16 vCPUs (Intel Xeon)."]}}